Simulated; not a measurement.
{"formula": "SrCaAs2", "space_group": "P-62m", "property": "plasma frequency and Fermi velocity", "method": {"name": "r²SCAN+rVV10", "program": "The DFT code and BoltzTraP2 26.3.1", "known_error": "In our tests on 28 metals, its plasma frequencies missed the measured ones by 13% in the median and were mostly too high, most of all in the magnets Fe and FeSn, at 1.7 and 2.6 times the measured."}, "notes": ["BoltzTraP2 interpolated the bands from 360 irreducible k-points. The sums over the Fermi surface are at 300 K, without spin–orbit coupling. The plasma frequency is Drude's, unscreened. All electrons are taken to have one mean free path λ, which isn't calculated. Correlations that make electrons heavier are left out."], "caution": "Some of these results are doubtful; see the notes after them.", "values": {"plasma_frequency_eV": 0.27, "rms_fermi_velocity_1e5_m_per_s": 2.42, "resistivity_times_mean_free_path_1e-16_ohm_m2": null, "lowest_plasma_frequency_eV": 0.14, "highest_plasma_frequency_eV": 0.42, "resistivity_times_mean_free_path_along_best_axis_1e-16_ohm_m2": 914, "resistivity_times_mean_free_path_along_worst_axis_1e-16_ohm_m2": null}, "structure": {"cell": {"a": 8.085, "c": 6.009}, "sites": [["Sr", "3f", 0.3139, 0, 0], ["Ca", "3g", 0.6505, 0, 0.5], ["As", "2e", 0, 0, 0.2965], ["As", "4h", "1/3", "2/3", 0.2203]], "relaxed_in": "r²SCAN+rVV10", "starting_structure": "a calculated one from the Open Quantum Materials Database"}, "ground_state": {"method": "r²SCAN+rVV10", "program": "dft", "energy_above_hull_meV_per_atom": 40, "magnetic_order": "none"}, "notes_on_the_results": {"notes": ["The plasma frequency is 0.14 eV in the ab plane and 0.42 along c, with a root mean square of 0.27. On their own k-mesh, these sums have 0.014 states per eV and atom at the Fermi level.", "The resistivity times λ is 4200 × 10⁻¹⁶ Ω m² in the ab plane and 914 along c, with a harmonic mean of 1900. A product of over 999 isn't given as a value, since it is only rough, and the k-mesh's noise can make it far too low.", "A plasma frequency under 0.2 eV may be mostly the k-mesh's noise.", "In this method it has few carriers, whose number rests on a slight overlap of the bands, so these figures are only rough.", "The remaining notes are on the crystal's structure and ground state.", "The crystal lies 40 meV per atom above another structure of this formula, one from our own calculations in space group P6_3/mmc.", "The ground state's bands, in r²SCAN+rVV10, touch or overlap only slightly, and that functional can close a real gap."]}, "run_times": {"this_property": ["r²SCAN+rVV10 single point with band energies, 7 runs (12 atoms, 175 k-points): from 9 s (bands at 35 k-points) to 53 s (bands at 320 k-points) on 16 vCPUs (AMD EPYC), summing to 3.6 min.", "BoltzTraP2, band interpolation and Boltzmann transport, 4 runs (12 atoms, 4 bands): from 2 s (35 irreducible k-points) to 3 s (360 irreducible k-points) on 4 vCPUs (AMD EPYC), summing to 10 s.", "Together these used 58 vCPU-minutes."]}}